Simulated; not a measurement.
{"formula": "SnS2", "space_group": "P6_3mc", "property": "one free layer's structure and bands, and the energy to peel it off the crystal", "method": {"name": "r²SCAN+rVV10, with HSE06 for the gap that is marked so", "program": "dft", "known_error": "In our tests its exfoliation energies lay within the wide scatter of measurements for three crystals and 35% under the one measurement for a fourth, the gaps of 11 monolayers were on average a fifth narrower than tunnelling spectra give on a substrate (which itself narrows them), and the ionisation energies of three dichalcogenides were within 0.15 eV of the usual values on a substrate, so that with the narrow gaps their affinities came out 0.4 to 0.6 eV too large, while wide-gap BN's ionisation energy was 1.5 eV too small. Those tests were all without HSE06."}, "notes": ["The layer's other figures leave out spin–orbit coupling.", "The shortest contact between the crystal's layers is S–S.", "The layer was relaxed with about 14 Å of vacuum between its images, keeping its symmetry, and wasn't tested for distortions or unstable vibrations. Its cell is converged to about 0.3% by its stress, with any steps made between relaxations in fixed cells.", "The space group and the ground state are the bulk crystal's, as are the sizes of the errors in the later notes, though their warnings about the method hold for the layer too.", "The remaining notes are on the crystal's structure and ground state.", "The gap in r²SCAN+rVV10 is typically 20 to 30% too narrow, by our tests."], "caution": "Some of these results are doubtful; see the notes after them.", "structure": {"free_layer": {"layer_group_in_its_standard_setting": "p-3m1", "cell": {"a": 3.655, "b": 3.655, "gamma": 120.0}, "columns": ["element", "x", "y", "height_Å"], "atoms": [["Sn", 0.0, 0.0, 0.0], ["S", 0.6667, 0.3333, -1.466], ["S", 0.3333, 0.6667, 1.466]], "relaxed_in": "r²SCAN+rVV10"}, "bulk_crystal": {"cell": {"a": 3.661, "c": 11.942}, "sites": [["Sn", "2b", "1/3", "2/3", 0], ["S", "2a", 0, 0, 0.1227], ["S", "2b", "1/3", "2/3", 0.3774]], "relaxed_in": "r²SCAN+rVV10", "starting_structure": "a calculated one from the Materials Project"}}, "values": {"exfoliation_energy_meV_per_Å2": 15.8, "exfoliation_energy_meV_per_atom": 61, "layer_band_gap_eV": 1.95, "layer_gap_is_direct": false, "layer_least_direct_gap_eV": 2.21, "layer_valence_top_at": "a point 0.3 of the way from Γ to M", "layer_conduction_bottom_at": "M", "layer_band_gap_hse06_eV": 2.46, "layer_band_gap_with_spin_orbit_eV": 1.95, "layer_ionisation_energy_eV": 7.11, "layer_electron_affinity_eV": 5.16, "layer_magnetic_order": "none", "layer_thickness_between_outermost_nuclei_Å": 2.93, "layer_strain_when_freed_percent": -0.2, "layer_spacing_in_the_crystal_Å": 5.97, "shortest_contact_between_layers_Å": 3.7}, "ground_state": {"method": "r²SCAN+rVV10", "program": "dft", "energy_above_hull_meV_per_atom": 0, "magnetic_order": "none"}, "notes_on_the_results": {"notes": ["Where the edges lie is less sure than the gap, since other valleys may come close.", "In HSE06, by the DFT code, at the same positions and without spin–orbit coupling, the layer's gap is 2.46 eV, indirect by 0.28 eV. The crystal's gap in HSE06 is 2.15 eV.", "In the DFT code's r²SCAN+rVV10, the layer's gap is 1.95 eV with spin–orbit coupling and 1.95 eV without."]}, "run_times": {"this_property": ["r²SCAN+rVV10 single point, 5 runs: from 4 s to 13 s (both of those: 6 atoms, 147 k-points) on 4 vCPUs (AMD EPYC), summing to 38 s.", "r²SCAN+rVV10 relaxation in a fixed cell, 3 runs (3 atoms, 49 k-points, cell with vacuum): from 7 s (2 steps) to 17 s (5 steps) on 4 vCPUs (AMD EPYC), summing to 35 s.", "r²SCAN+rVV10 single point with band energies, 4 runs (3 atoms, 49 k-points, cell with vacuum): from 7 s (bands at 21 k-points) to 9 s (bands at 40 k-points) on 4 vCPUs (AMD EPYC), summing to 30 s.", "HSE06 single point with band energies, 2 runs (98 k-points): 31 s (3 atoms, bands at 2 k-points, cell with vacuum) and 34 s (6 atoms, bands at 4 k-points) on 16 vCPUs (AMD EPYC).", "r²SCAN+rVV10+SOC single point with band energies (3 atoms, 36 k-points, bands at 9 k-points, cell with vacuum): 17 s on 4 vCPUs (AMD EPYC).", "Together these used 25 vCPU-minutes."]}}